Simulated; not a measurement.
{"formula": "Cs2NaPO4", "space_group": "P2_1/m", "property": "relaxed structure and formation energy", "method": {"name": "r²SCAN", "program": "dft", "known_error": "On oxides and halides in our tests, it missed measured formation enthalpies by 0.07 eV per atom and volumes by 1% on average. Its competing phases and elements may have used any of our builds. Put on one zero, their energies agreed within 0.13 meV per atom in nine of ten, but about one magnetic run in fifty ended in another state."}, "notes": ["A learned potential took the relaxation's first steps, and DFT finished it. No distortion of lower symmetry was looked for, except any that an order of spins or orbitals brings, so the crystal may be unstable against one.", "The hull is built from a list of measured and predicted phases of these elements, in the same method. Most of those were relaxed by a learned potential and then loosely by DFT, which in a few left the potential's cell as it was.", "A label such as Cs1 counts that element's sites, in the structure's order.", "The formation energy is relative to bcc Cs, bcc Na, black P (measured enthalpies usually start from red P or else from white P, which lies higher) and O₂ molecules.", "Our list of phases has no other structure of this formula, so none was compared.", "The gap in r²SCAN is typically 20 to 30% too narrow, by our tests."], "structure": {"cell": {"a": 5.916, "b": 6.018, "c": 8.132, "beta": 92.2}, "sites": [["Cs", "2e", 0.1586, 0.25, 0.19], ["Cs", "2e", 0.7021, 0.25, 0.4949], ["Na", "2e", 0.6396, 0.25, 0.9774], ["P", "2e", 0.2108, 0.25, 0.767], ["O", "2e", 0.2021, 0.25, 0.5769], ["O", "2e", 0.9666, 0.25, 0.8305], ["O", "4f", 0.3399, 0.0412, 0.8335]], "relaxed_in": "r²SCAN", "before_relaxation": {"source": "a guess, made by putting other elements into another crystal's structure, and relaxing or resizing it with learned potentials", "space_group": "P2_1/m", "cell": {"a": 5.927, "b": 6.015, "c": 8.137, "beta": 92.48}, "sites": [["Cs", "2e", 0.1579, 0.25, 0.191], ["Cs", "2e", 0.6974, 0.25, 0.4937], ["Na", "2e", 0.6359, 0.25, 0.9772], ["P", "2e", 0.2055, 0.25, 0.7675], ["O", "2e", 0.1995, 0.25, 0.5775], ["O", "2e", 0.9607, 0.25, 0.8287], ["O", "4f", 0.3336, 0.0407, 0.835]]}}, "values": {"formation_energy_eV_per_atom": -2.382, "energy_above_hull_meV_per_atom": 0, "cohesive_energy_eV_per_atom": 4.53, "band_gap_eV": 5.31, "gap_is_direct": true, "least_direct_gap_eV": 5.31, "density_g_per_cm3": 4.41, "volume_Å3_per_atom": 18.08, "magnetic_order": "none", "dimensions_of_bonding": 3, "is_polar": false, "nearest_neighbours_Å": {"P–O": 1.55, "Na–O": 2.31, "Cs–O": 3.01}, "neighbours": {"Cs1": "10 O at 3.10 to 3.46 Å and 4 Na (1 at 3.39, 1 at 3.47 and 2 at 3.53 Å)", "Cs2": "7 O at 3.01 to 3.20 Å [2 more O at 3.77 Å]", "Na": "5 O (1 at 2.31, 2 at 2.33 and 2 at 2.44 Å) [distorted NaO₅ square pyramid]", "P": "4 O (2 at 1.55 and 2 at 1.56 Å)", "O1": "1 P at 1.55 Å and 5 Cs at 3.01 to 3.15 Å", "O2": "1 P at 1.55 Å, 1 Na at 2.31 Å and 4 Cs (1 at 3.09 and 3 at 3.10 Å)", "O3": "1 P at 1.56 Å, 2 Na at 2.33 and 2.44 Å and 4 Cs at 3.20 to 3.46 Å"}, "shortest_distances_of_other_pairs_Å": {"Na–Na": 3.46, "Cs–P": 3.46, "Cs–Cs": 3.74}, "lowest_mixture_of_other_formulas": [{"formula": "Cs3PO4", "space_group": "Pnma", "share_of_atoms": 0.667, "formation_energy_eV_per_atom": -2.348, "structure_is_from": "the Materials Project"}, {"formula": "Na3PO4", "space_group": "P-42_1c", "share_of_atoms": 0.333, "formation_energy_eV_per_atom": -2.371, "structure_is_from": "the Materials Project"}], "energy_above_that_mixture_meV_per_atom": -27}, "notes_on_the_results": {"notes": ["Through its 5 O, Na shares edges with 2 Na and 1 P, and corners with 3 P. Through its 4 O, P shares an edge with 1 Na, and corners with 3 Na. That count leaves out Cs.", "The relaxed crystal is itself among the listed phases, one built by analogy with a form of Cs₂NaAsO₄.", "No moments survive from a start with parallel spins.", "The band gap is direct, at Γ."]}, "run_times": {"relaxation_and_ground_state": ["The learned potential PET-MAD, first guess at the structure, which DFT may not use (16 atoms): 24 s on 4 vCPUs (AMD EPYC).", "r²SCAN single point (16 atoms, 36 k-points, spin-polarised): 17 s on 4 vCPUs (Intel Xeon).", "r²SCAN single point (16 atoms, 140 k-points): 6 s on 16 vCPUs (AMD EPYC).", "r²SCAN relaxation (16 atoms, 36 k-points, 5 steps): 8 s on 16 vCPUs (Intel Xeon).", "r²SCAN single point with band energies (16 atoms, 36 k-points, bands at 96 k-points): 10 s on 16 vCPUs (Intel Xeon).", "r²SCAN single point with band energies (16 atoms, 36 k-points, bands at 21 k-points): 15 s on 4 vCPUs (Intel Xeon).", "Together these used 10 vCPU-minutes."]}}